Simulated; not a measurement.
{"property": "capture of carriers at a defect's level", "host": "wurtzite ZnO", "formula": "ZnO", "space_group": "P6_3mc", "defect": "Cu on a site of Zn next to S on a site of O", "symbol": "Cu_Zn–S_O", "level": "(+2/+1)", "series": ["Capture at the levels of Cu_Zn–S_O in wurtzite ZnO", "Capture at the (+2/+1) level of Cu_Zn in wurtzite ZnO, alone and with a neighbouring defect", "Capture at the (+2/+1) level of S_O in wurtzite ZnO, alone and with a neighbouring defect"], "method": "Every value is calculated by DFT, and not measured, in our plane-wave PAW DFT code. Each is under its method's name: the screened hybrid HSE06; DD-r²SCAN, which is r²SCAN with a share of 1/ε∞ = 0.229 of unscreened exact exchange; the middle-range hybrid HISS; or plain r²SCAN, whose gap is too narrow. The cell has 140 sites, on r²SCAN's lattice, with one mean-value k-point and smooth cutoffs centred on 510 eV (HSE06 and HISS) and 540 eV (DD-r²SCAN and r²SCAN). Each charge's start came from a search of many sites, shapes and spins in r²SCAN and HSE06, on an earlier build. HSE06 relaxed those starts. To find two states that a downhill path joins, one charge's structure is then given the other charge and relaxed. Each method relaxed both states at those spins, and followed each along the line through the minima, with closed shells kept unpolarised. Lower electronic states were searched for at both minima's structures, and not at the other points. The points take a looser SCF tolerance than the default, which moved a test's energy by under 0.2 meV. Where the carrier leaves its orbital on the defect, the difference of the two curves is extended as a straight line. Levels have Kumagai and Oba's correction (Phys. Rev. B 89, 195205), and count from that method's own band edges. The ions beyond the cell are added, as a second vibration that a point charge displaces, to the relaxation energies, Huang–Rhys factors, light, barriers and cross-sections. Cross-sections follow Alkauskas, Yan and Van de Walle (Phys. Rev. B 90, 075202), on each method's anharmonic curves. All take HSE06's electron–phonon coupling with the bands within 26 meV of the edge, uncorrected for the cell's charge, and a point charge's Sommerfeld factor at HSE06's harmonic mean mass. That analysis is by our own code. There is no spin–orbit coupling, dispersion term, vibrational entropy or narrowing of the gap by vibrations.", "lab_check": {"result": "This kind missed most of the marks that were set before it was compared with measurements. Only its levels passed. The figures are HSE06's, mostly for Si, Ge and GaN, and no gate oxide or silicon nitride was checked.", "levels": "Passed in HSE06 and DD-r²SCAN, and missed in the other two. 55 of 57 were found, and missed by 0.13 eV on average (10% of the gap), and by up to 0.67. DD-r²SCAN's missed by 0.13, HISS's by 0.18 and r²SCAN's by 0.28. Differences within a host missed by 0.14 eV, which is 90% of their mean size, though those over 0.2 eV had the right sign in 93% of pairs. The only three in oxides (Ga₂O₃ and ZnO) were all about 0.4 eV too shallow (34 to 71% of their depth). HSE06's gaps of GaN and AlN are 8% too narrow, and the other hybrids' 5 to 16% too wide. Oxides' gaps may be further off.", "relaxation_energies": "Missed. 20 were too large by 0.17 eV on average (53% of the measured mean), as an offset and not a factor, and the other hybrids' were larger still. In GaN about 0.07 eV of that comes from how the measured ones are defined. Changes within a host were good to 28%, and those over 0.1 eV had the right sign in 96% of pairs. Ten phonon energies were 37% too low, largely as they leave out the ions beyond the cell.", "light": "Missed. All 16 energies were too low, by 0.45 eV on average (17%; DD-r²SCAN's missed by 12% and HISS's by 11%) and by up to 1.3 in ZnO, though changes over 0.2 eV within a host all had the right sign. Ten widths in GaN were within 11% on average, but their order was unreliable.", "cross_sections": "Missed badly. 30 of 44 got a value. The 16 that release under three times their relaxation energy were off by a median factor of 10, and by up to 10⁵. The other 14 were off by a median factor of about 6,000, and by up to 10¹⁰ or more, nearly all too low, as were all 7 at attractive centres.", "barriers": "Missed. The cross-sections' own had a value for only 11, which missed by 0.02 eV on average, or as much as their size. Of the 16 classical barriers on the curves, 8 were under 0.1 eV, and the rest were 0.12 to 2.3 eV. So a high barrier or a small cross-section here doesn't show that the real capture is slow."}, "known_error": "A random sample, of 69 levels of 25 defects, was repeated in HSE06 in a cell about twice as large, at one k-point. In gaps over 2 eV the levels moved by 0.3% of the gap on average, the relaxation energies by 1.5% of their mean and the barriers by 5% of theirs. In narrower gaps those were 1.3%, 7% and 27%, the last mostly in a few cases. Cross-sections typically moved under twofold, but at worst by over 10⁵ (in Ge). By the later, fuller set of those repeats, about one in nine distances between the minima, and one in seven Huang–Rhys factors, moved by 10% or more. Searching 26 crossings in all coordinates changed their barriers by about 20% of their mean, and lowered 5 by over 0.1 eV. In a small cell, VASP's HSE06 repeated 172 sums of the two relaxation energies to 0.3% of their mean in the wider gaps, and to 0.5% in the narrower. In one more it ended in another electronic state, and was 55% higher. A barrier that rests on an extended curve is rough. Searching 61 defects again, with three times the random moves, found a lower state at 7 of their 183 stable charges (4%).", "definitions": "Q is the mass-weighted distance along the straight line from the higher charge's minimum (x = 0) to the lower's (x = 1). A charge's relaxation energy is its energy at the other's structure above its own minimum. Its phonon energy is from the cell's curvature along Q about that minimum, and its Huang–Rhys factor counts the phonons in its relaxation. A barrier on the curves is the least classical energy at which the two states meet, with the carrier at its band's edge. Tunnelling or a crossing off the line can make a real activation energy far lower, and a repulsive centre's field adds to it. Marcus's is (released − λ)²/4λ, for the mean relaxation energy λ, where the two are within twofold. A capture is inverted if it releases more than the final charge's relaxation energy. Light's energies are vertical ones, between the level and that band's edge. They're given where they lie in the gap and both charges keep the carrier on the defect, and don't show that it glows. A width is at half height, for a Gaussian. It takes one vibration along the line for all those in the cell, and so is narrower than they would give wherever soft and stiff ones both take part. A cross-section is for direct capture by many phonons alone, into one final structure, and is the coefficient over √(3kT/m), with the density-of-states mass. It leaves out capture through excited or hydrogen-like states, other vibrations, Auger capture and light, so a real one can be far larger. The carrier is taken to be in its band, though many oxides trap holes by themselves. A host's atom between the sites, with an empty site beside it, has sometimes just swung aside by about 1 Å, with its bonds whole. A small v is a vacancy.", "notes_with_values_in_HSE06_unless_they_name_another_method": ["Some of these results are doubtful; see the notes after them."], "band_gap_eV": {"HSE06": 2.54, "DD-r²SCAN": 3.35, "HISS": 3.46, "r²SCAN": 1.26}, "level_above_valence_band_eV": {"HSE06": 0.42, "DD-r²SCAN": 0.66, "HISS": 1.05, "r²SCAN": -1.03}, "distance_between_the_minima_u½Å": {"HSE06": 9.84, "DD-r²SCAN": 9.88, "HISS": 9.84, "r²SCAN": 9.93}, "longest_move_of_an_atom_Å": {"HSE06": 0.92, "DD-r²SCAN": 0.92, "HISS": 0.94, "r²SCAN": 0.91}, "part_of_each_relaxation_energy_from_ions_beyond_the_cell_eV": 0.21, "states": [{"charge": 2, "net_spin_μB": 1, "structure_in_HSE06": "One S lies between the sites, with 1 O at 1.65 Å, 1 Cu at 2.17 Å and 2 Zn at 2.39 to 2.41 Å. One Cu lies 0.96 Å from a 4-fold site of Zn, with 2 O at 1.82 Å, 1 S at 2.17 Å and 2 Zn at 2.59 to 2.72 Å. A 4-fold site of O is empty, 1.02 Å from the S and 2.53 Å from the Cu. Those two atoms are 2.17 Å apart. Of the host's other atoms, these have drawn apart: Zn–O from 1.97 to 2.96 Å.", "relaxation_is_a_rough_one_from_an_extended_curve_in": "r²SCAN", "relaxation_energy_eV": {"HSE06": 1.35, "DD-r²SCAN": 1.39, "HISS": 1.94, "r²SCAN": 1.86}, "phonon_energy_meV": {"HSE06": 50, "DD-r²SCAN": 50, "HISS": 53, "r²SCAN": 47}, "Huang_Rhys_factor": {"HSE06": 26.0, "DD-r²SCAN": 27.0, "HISS": 36.0, "r²SCAN": 38.0}}, {"charge": 1, "net_spin_μB": 2, "structure_in_HSE06": "One S lies on a 4-fold site of O, with 1 Cu at 2.23 Å and 3 Zn at 2.29 to 2.31 Å. One Cu lies 0.39 Å from a 4-fold site of Zn, with 3 O at 1.87 to 1.89 Å and 1 S at 2.23 Å. Those two atoms are 2.23 Å apart.", "relaxation_is_a_rough_one_from_an_extended_curve_in": "HSE06, DD-r²SCAN, HISS and r²SCAN", "relaxation_energy_eV": {"HSE06": 3.13, "DD-r²SCAN": 3.15, "HISS": 3.1, "r²SCAN": 3.21}, "phonon_energy_meV": {"HSE06": 32, "DD-r²SCAN": 33, "HISS": 33, "r²SCAN": 33}, "Huang_Rhys_factor": {"HSE06": 94.0, "DD-r²SCAN": 92.0, "HISS": 91.0, "r²SCAN": 95.0}}], "electron_capture": {"reaction": "Cu_Zn–S_O(+2) + e⁻ → Cu_Zn–S_O(+1)", "centre": "attractive", "energy_released_eV": {"HSE06": 2.12, "DD-r²SCAN": 2.68, "HISS": 2.41, "r²SCAN": 2.29}, "barrier_rests_on_an_extended_curve_in": "HSE06, DD-r²SCAN, HISS and r²SCAN", "barrier_on_the_curves_eV": {"HSE06": "0.1 to 0.3, by where the extension begins", "DD-r²SCAN": 0.07}, "Marcus's_barrier_eV": {"HISS": 0.0, "r²SCAN": 0.01}, "no_cross_section": "No usable electron–phonon coupling was obtained."}, "hole_capture": {"reaction": "Cu_Zn–S_O(+1) + h⁺ → Cu_Zn–S_O(+2)", "centre": "repulsive", "energy_released_eV": {"HSE06": 0.42, "DD-r²SCAN": 0.66, "HISS": 1.05, "r²SCAN": -1.03}, "barrier_rests_on_an_extended_curve_in": "DD-r²SCAN", "Marcus's_barrier_eV": {"HISS": 0.22, "r²SCAN": 1.25}, "no_cross_section": "No usable electron–phonon coupling was obtained."}, "agreement_between_methods": {"the_level_lies": {"in the gap's lower half": "HSE06, DD-r²SCAN and HISS", "outside the gap": "r²SCAN"}, "the_lower_barrier_on_the_curves_is": {"the electron's": "DD-r²SCAN, HISS and r²SCAN"}, "the_electron's_capture_is": {"not inverted": "HSE06, DD-r²SCAN, HISS and r²SCAN"}, "the_hole's_capture_is": {"not inverted": "HSE06, DD-r²SCAN, HISS and r²SCAN"}, "range_of_λ_among_the_hybrids_as_percent_of_its_mean": 12}, "atoms_in_HSE06": {"orbital_that_takes_the_carrier": "By Löwdin's projections at x = 0.5 and one k-point, which can make like atoms differ, it has 46% on O1 (mostly p) and 31% on S1 (mostly p), and 3% on the half of the atoms that is furthest from the defect.", "bonds_and_near_distances_that_change_most_Å_from_+2_to_+1": ["S1–O1 1.645 → 3.100", "Zn3–S1 3.299 → 2.295", "Zn6–O1 2.961 → 2.015", "O1–Cu1 2.703 → 1.889", "Zn5–Cu1 2.719 → 3.176", "Zn4–Cu1 2.592 → 2.979"], "columns": "atom | place at x = 0, in Å from the defect's middle | move to x = 1, in Å | moments at x = 0 and 1, in μB | Bader charges likewise", "nearest_atoms": ["S1 | 0.19 -0.61 -0.41 | -0.92 0.12 0.04 | 0.16 0.35 | 0.15 -0.75", "Cu1 | 0.64 1.15 0.79 | 0.40 -0.51 -0.37 | 0.57 0.91 | 0.96 1.20", "O1 | 1.80 -0.84 -0.61 | 0.57 0.38 0.28 | 0.02 0.22 | -1.23 -1.18", "O2 | 0.78 2.47 -0.45 | 0.06 -0.18 0.01 | 0.07 0.14 | -1.24 -1.24", "O3 | 0.78 0.45 2.47 | 0.06 -0.10 -0.21 | 0.08 0.15 | -1.25 -1.24", "Zn1 | -0.75 -0.53 -2.62 | -0.06 0.00 -0.05 | 0.01 0.01 | 1.25 1.25", "Zn2 | -0.76 -2.66 0.35 | -0.05 0.01 0.01 | 0.01 0.02 | 1.24 1.24", "Zn3 | -2.77 0.61 0.39 | 0.13 -0.07 -0.03 | 0.00 0.02 | 1.26 1.24", "Zn4 | 0.80 2.40 3.06 | 0.00 -0.11 -0.17 | 0.01 0.01 | 1.29 1.30", "Zn5 | -0.89 3.33 0.23 | 0.05 -0.14 0.00 | 0.00 0.01 | 1.30 1.32", "Zn6 | 4.25 0.54 0.33 | -0.16 -0.12 -0.08 | 0.00 0.01 | 1.28 1.31"]}, "curves_in_HSE06": {"columns": "x | Q in u½Å | the cell's energy in eV above its own minimum, of Cu_Zn–S_O(+2) | of Cu_Zn–S_O(+1). Brackets mark a point that the curve leaves out, as one charge's electrons are changing their state there or before it, and a dash one that wasn't obtained.", "points": ["-0.24 | -2.41 | 2.662 | (4.901)", "-0.19 | -1.91 | 1.450 | (3.687)", "-0.14 | -1.36 | 0.628 | (2.862)", "-0.10 | -0.97 | 0.284 | (2.514)", "0.00 | 0.00 | 0.000 | (2.201)", "0.12 | 1.23 | 0.266 | (2.174)", "0.25 | 2.46 | 0.798 | 1.850", "0.38 | 3.69 | 1.333 | 1.499", "0.50 | 4.92 | 1.683 | 1.187", "0.62 | 6.15 | 1.721 | 0.875", "0.75 | 7.38 | 1.513 | 0.511", "0.88 | 8.61 | 1.296 | 0.158", "1.00 | 9.84 | 1.138 | 0.000", "1.12 | 11.06 | 1.304 | 0.209", "1.20 | 11.86 | 1.690 | 0.628", "1.30 | 12.75 | 2.457 | 1.434", "1.38 | 13.60 | 3.630 | 2.644"]}, "host_crystal": {"primitive_cell_Å": ["3.2354 0.0000 0.0000", "-1.6177 2.8020 0.0000", "0.0000 0.0000 5.2115"], "supercell_matrix": [[2, 4, -1], [1, -3, -1], [-4, -3, -1]], "nearest_image_Å": 12.4, "means_over_directions_in_r²SCAN": {"optical_permittivity": 4.36, "static_permittivity": 9.08, "mean_longitudinal_optical_phonon_meV": 70}, "masses_of_one_band_and_valley_in_HSE06": {"electron": {"density_of_states": 0.25, "harmonic_mean": 0.25}, "hole": {"density_of_states": 1.7, "harmonic_mean": 0.7}}}, "notes_on_the_results": {"notes_with_values_in_HSE06_unless_they_name_another_method": ["In Cu_Zn–S_O(+2), S has left its site.", "In HSE06 a curve has a hump between the minima, so the straight line is a poor path, and its barriers, phonon energies and cross-sections may be far off.", "In DD-r²SCAN and HISS the carrier changes its orbital on the defect between the minima. The curves keep to one orbital, so barriers beyond that change are less sure.", "In DD-r²SCAN, HISS and r²SCAN an atom moves by over 0.6 Å, so one straight vibration describes the change only roughly.", "In r²SCAN the level lies outside the gap, so one of the two charges would give up its carrier to a band."]}, "run_times": ["HSE06 relaxation and search for lower electronic states in our DFT code, 3 runs (140 atoms): 27 to 56 s each on one H100.", "HSE06 in our DFT code: both charges' relaxations, the points of both curves, and the searches for lower electronic states (140 atoms): 360 s on one H100.", "HSE06 relaxation of the perfect supercell, and band edges in the primitive cell, in our DFT code (140 atoms): 13 s on one H200.", "DD-r²SCAN in our DFT code: both charges' relaxations, the points of both curves, and the searches for lower electronic states (140 atoms): 465 s on one H100.", "DD-r²SCAN relaxation of the perfect supercell, and band edges in the primitive cell, in our DFT code (140 atoms): 17 s on one H200.", "HISS in our DFT code: both charges' relaxations, the points of both curves, and the searches for lower electronic states (140 atoms): 444 s on one H100.", "HISS relaxation of the perfect supercell, and band edges in the primitive cell, in our DFT code (140 atoms): 26 s on one H200.", "r²SCAN in our DFT code: both charges' relaxations, the points of both curves, and the searches for lower electronic states (140 atoms): 1,275 s on 32 vCPUs (Intel Xeon 6975P-C).", "r²SCAN relaxation of the perfect supercell, and band edges in the primitive cell, in our DFT code (140 atoms): 12 s on 32 vCPUs (AMD EPYC)."]}